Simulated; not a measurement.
{"formula": "Cu3Au2Ga2", "space_group": "C2/m", "property": "optical response and colour of a metal", "method": {"name": "r²SCAN", "program": "dft", "known_error": "In our tests on 21 metals, its reflectance near 633 nm missed the measured one by 4 percentage points in the median, but by 19 to 28 in copper, TiN and AuAl₂, and in an earlier test by 38 in VN."}, "notes": ["The spectrum is that of independent particles, without local fields or spin–orbit coupling. The free electrons' damping isn't calculated, but taken as 0.1 eV. The transitions between bands are smeared by 0.1 eV, and their lifetimes, which would smooth peaks and dips, are left out.", "A reflectance is a flat surface's at normal incidence, and the colour is that of its mirror reflection in daylight. They and ε are means over polarisations. The film is free-standing and has that mean ε, and the sunlight is AM1.5G. The sphere is far smaller than the wavelength, and a value for a range is a mean over photon energy.", "r²SCAN puts the filled d bands of Cu and Au too high, so any transitions from them begin too low, in a true metal by some tenths of an eV.", "The lowest plasmon is taken as the first energy at which ε₁ rises through zero with an ε₂ under 2, or under 5 if that zero is sharp. The strongest peak of energy loss can lie far higher. Over 8 eV ε₁ often grazes zero, so the plasmon can be many eV wide, and another zero could have counted. Its energy hasn't been tested against measurement."], "caution": "The crystal's structure or ground state is in some doubt; see the notes after the results.", "structure": {"cell": {"a": 8.821, "b": 3.528, "c": 6.459, "beta": 95.79}, "sites": [["Cu", "2a", 0, 0, 0], ["Cu", "4i", 0.2907, 0, 0.8854], ["Au", "4i", 0.1359, 0, 0.3976], ["Ga", "4i", 0.4152, 0, 0.2618]], "relaxed_in": "r²SCAN", "starting_structure": "a calculated one from the Alexandria database"}, "values": {"unscreened_plasma_energy_of_free_electrons_eV": 6.83, "least_unscreened_plasma_energy_over_polarisations_eV": 6.64, "polarisation_of_plasmon_and_onset": "none, as they are those of the mean ε", "lowest_plasmon_eV": 13.25, "interband_onset_eV": null, "reflectance_percent": {"450 nm": 60, "550 nm": 67, "633 nm": 71, "650 nm": 72}, "permittivity_at_633_nm": {"ε1": -15, "ε2": 16}, "interband_ε2": {"0.5 eV": 81, "0.75 eV": 67, "1 eV": 47, "1.25 eV": 32, "1.5 eV": 22, "2 eV": 15, "3 eV": 10, "5 eV": 5.6}, "plasmonic_quality_−ε1/ε2_at_633_nm": 0.9, "colour_CIELAB": {"L*": 86, "a*": 1, "b*": 6, "C*": 6}, "sunlight_absorbed_by_an_opaque_piece_percent": 26, "daylight_through_a_10_nm_film_percent": 26, "width_of_hyperbolic_range_eV": 0.0, "absorption_of_a_small_sphere_in_water_um2_per_um3": {"400 to 700 nm": 18, "700 to 1350 nm": 2.8}, "mean_interband_ε2_from_800_to_2500_nm": 48}, "ground_state": {"method": "r²SCAN", "program": "dft", "energy_above_hull_meV_per_atom": 49, "magnetic_order": "none"}, "notes_on_the_results": {"notes": ["The free electrons' plasma energy is 6.83 eV (7.1 perpendicular to the bc plane, 6.7 along c and 6.6 along b). With the transitions between bands, the lowest plasmon lies at 13.25 eV, where the mean ε₁ rises through zero and ε₂, with the free electrons' part, is 1.7.", "The mean ε₂ of the transitions between bands is already over 1 at 0.3 eV, the lowest energy that is looked at, so no onset is given. A clear window, in which it stays under 1 just above the plasmon, is looked for only where the plasmon lies under 5 eV.", "At 633 nm, depending on the polarisation, the reflectance runs from 67 to 73%, a contrast of 7 points by the unrounded values.", "The absorption of a small sphere of it in water has no strong, clear peak between 0.5 and 5 eV, but rises to 91 μm² per μm³ by 5 eV. The sphere's plasmon needs ε₁ near −3.5 and a small ε₂.", "The remaining notes are on the crystal's structure and ground state.", "The crystal's relaxation moved far from the starting structure."]}, "run_times": {"this_property": ["r²SCAN single point with independent-particle optics (7 atoms, 576 k-points, 94 bands, k·p interpolation between the k-points): 2.2 min on 4 vCPUs (AMD EPYC)."]}}